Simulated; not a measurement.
{"formula": "Ba3CaRh2O9", "space_group": "P-3m1", "property": "magnetic ground state among collinear orders", "method": {"name": "r²SCAN", "program": "dft", "known_error": "On oxides and halides that come out as metals without a U in our tests, it told rightly whether a magnet has a net moment or is an antiferromagnet in 25 of 44, and gave moments to 32 of 38 that have no magnetic order. Its competing phases and elements may have used any of our builds. Put on one zero, their energies agreed within 0.13 meV per atom in nine of ten, but about one magnetic run in fifty ended in another state."}, "notes": ["The moments are spins alone, and a site's is that within a sphere whose radius is about 0.4 of its atom's shortest bond. That holds only a third to three quarters of a 4d or 5d ion's spin.", "A label such as O1 counts that element's sites, in the structure's order.", "Without a U, r²SCAN can turn an insulating oxide or halide with moments into a metal.", "r²SCAN can give a metal moments that are too large, or that the real one lacks, and can choose the wrong order."], "caution": "Some of these results are doubtful; see the notes after them.", "values": {"magnetic_order": "ferromagnetic", "kind_of_order_is_decided_in_this_method": false, "net_moment_μB_per_formula_unit": 4.0, "magnetisation_T": 0.22, "site_moments_μB": {"Rh": 0.9, "O1": 0.25, "O2": 0.13}, "spin_polarisation_at_fermi_level_percent": -100, "whole_band_gap_of_the_insulating_spin_eV": 1.85, "list_of_orders": [{"order": "parallel spins", "energy_meV_per_magnetic_atom": 0}, {"order": "spins opposed in none of the Rh–Rh pairs at 4.06 Å and all at 5.91 Å", "energy_meV_per_magnetic_atom": 6.9}, {"order": "spins opposed in 1/6 of the Rh–Rh pairs at 4.06 Å and 1/3 at 5.91 Å", "energy_meV_per_magnetic_atom": 28}, {"order": "spins opposed in 1/3 of the Rh–Rh pairs at 4.06 Å and 1/3 at 5.91 Å", "energy_meV_per_magnetic_atom": 72}, {"order": "spins opposed in all of the Rh–Rh pairs at 4.06 Å and none at 5.91 Å", "energy_meV_per_magnetic_atom": 157}]}, "structure": {"cell": {"a": 5.802, "c": 7.157}, "sites": [["Ba", "1a", 0, 0, 0], ["Ba", "2d", "1/3", "2/3", 0.3309], ["Ca", "1b", 0, 0, 0.5], ["Rh", "2d", "1/3", "2/3", 0.8403], ["O", "3e", 0.5, 0, 0], ["O", "6i", 0.179, 0.821, 0.686]], "relaxed_in": "r²SCAN", "starting_structure": "a calculated one from the Alexandria database"}, "ground_state": {"method": "r²SCAN", "program": "dft", "energy_above_hull_meV_per_atom": 9}, "notes_on_the_results": {"notes": ["By their coarse meshes of k-points, the list's energies can be several meV off.", "The polarisation is averaged over about 0.1 eV, and is negative since it favours the minority spin.", "The crystal lies 9 meV per atom above another structure of this formula, one built by analogy with a form of Ba₃CaIr₂O₉, in space group C2/c.", "The magnetic order is undecided, since the lowest states are too close to rank with confidence. One of them has opposed spins and no net moment, and the values are for another. The pairs that O bridges at over 140° are Rh–O–Rh at 4.06 Å (180°).", "This is the lowest state found from ten collinear starts. The list's distances and energies, per Rh, are from rougher runs with fewer k-points, on the structure relaxed from parallel spins. With the full k-points, and relaxed only where that promised a gain, the best other state lies 2.0 meV per Rh higher. The list leaves out further states, from +78 up.", "The Rh ions lie on a symmetry axis and, by a rough count from the net moment, may have their d level partly filled, and no run started from a Jahn–Teller distortion that alternates from ion to ion. So r²SCAN could have missed a gap that needs such a distortion, or an order of the orbitals or charges.", "It is a half-metal, with its gap in the majority spin.", "The ground state leaves out spin–orbit coupling, which is strong on Rh, and can change or remove the moments, and with them the order and any gap."]}}